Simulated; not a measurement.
{"material": "amorphous Sb₆Se₉₄", "family": "selector and phase-change alloys", "design": {"base": "Se", "second": "Sb", "second_percent": 6, "third": null, "third_percent": 0, "fourth": null, "fourth_percent": 0}, "nominal_atomic_percent": {"Sb": 6.0, "Se": 94.0}, "method": "One cell of this glass, which learned potentials quenched from the melt and DFT then relaxed. One cell's values scatter about the glass's. The melts were cooled under a load, which was chosen to bring six trial glasses near their measured densities. So fast a quench leaves more disorder than a real glass has, and the composition may really crystallise or unmix. VASP then calculated the cells in r²SCAN+rVV10 at one k-point, without spin. A cell counts as relaxed if no force is over 0.15 eV/Å. A learned potential proposes how the ions follow a strain or a field, and directions in which it slides are pinned. That can leave one cell's modulus a fifth too high. The moduli are Voigt's averages, an upper bound. Neighbours are counted within 0.4 Å of the sum of their covalent radii but not across four-membered rings, and their means are over the atoms. The mean bond length averages each kind of bond's median. The formation energy is from the elements' crystals and molecules, whose runs had their own cutoff and k-meshes, with no correction. The electrons' responses are plain r²SCAN's. The spectrum is of independent electrons on a finer mesh, with the empty bands raised by HSE06's shift. Tauc's line is fitted where α is 100,000 to 400,000 per cm. The index is at 1550 nm, from that spectrum alone. The index leaves out the defects' absorption, below the Tauc gap or under 0.25 eV in r²SCAN. A nearly gapless cell's index can be a fifth from the others'.", "check_against_measurements": {"summary": "Against measurements on chalcogenide films and glasses, this method's mean error, and its root-mean-square error in a change, were: density 3% low and 4% (32 cases, and 1 with no value); Young's modulus 14% low and 20% (32 cases); index 7% high and 11% (18 cases); dielectric constant κ 4% high and 24% (8 cases, and 2 with no value); Tauc gap 22% low and 29% (27 cases). Over amorphous materials of all sorts, they were 1% high and 2% for 50 bond lengths, and 1% high and 13% for 53 coordination numbers. Between like materials the Tauc gap did no better than predicting no change. There were too few cases to judge dielectric constant κ. No formation energy or thermal conductivity was compared.", "properties": {"density": {"bar": "met", "least_change_taken_as_resolved": "10%"}, "Young's modulus": {"bar": "missed, with an error in a change of 20%, against a bar of 13% and 44% for predicting no change", "least_change_taken_as_resolved": "22%"}, "refractive index": {"bar": "missed, with an error in a change of 11%, against a bar of 3.5% and 22% for predicting no change", "least_change_taken_as_resolved": "13%"}, "mean bond length": {"bar": "missed, with an error in a change of 2.7% among films, against a bar of 2% and 22% for predicting no change", "least_change_taken_as_resolved": "4%"}, "mean coordination number": {"bar": "missed, with an error in a change of 13% (15% among films), against a bar of 10% and 69% for predicting no change", "least_change_taken_as_resolved": "17%"}}, "failed": {"Tauc gap, between like materials": "an error in a change of 29%, against a bar of 9% and 24% for predicting no change"}}, "atoms_in_the_cell": {"Sb": 6, "Se": 94}, "density_g_per_cm3": 4.413, "youngs_modulus_gpa": 13.669, "mean_coordination": 2.08, "mean_bond_length_angstrom": 2.411, "formation_energy_ev_per_atom": 0.067, "bulk_modulus_gpa": 10.876, "shear_modulus_gpa": 5.296, "failures": [], "structure_from_the_learned_potential": {"cubic_cell_side_angstrom": 14.553, "positions_angstrom": {"Sb": [[3.947, 1.194, 4.607], [6.203, 14.281, 8.904], [14.448, 2.409, 9.415], [5.41, 3.572, 7.116], [13.882, 9.532, 4.14], [2.877, 3.026, 1.021]], "Se": [[13.97, 10.179, 9.769], [2.8, 6.946, 14.339], [14.253, 1.76, 13.582], [10.302, 6.361, 8.898], [11.097, 12.382, 7.427], [1.458, 5.485, 1.166], [0.158, 0.939, 5.987], [10.905, 2.765, 8.748], [10.498, 5.221, 5.399], [9.69, 1.185, 11.65], [5.545, 12.074, 11.363], [10.631, 8.659, 9.162], [12.296, 0.936, 9.413], [1.371, 4.821, 6.837], [3.797, 10.041, 7.033], [12.449, 5.466, 2.086], [14.509, 9.015, 1.694], [8.674, 4.587, 4.107], [5.131, 4.489, 0.905], [11.024, 12.34, 11.104], [3.422, 1.933, 7.231], [12.833, 8.934, 8.206], [10.35, 4.526, 13.731], [6.82, 7.875, 4.868], [1.366, 14.405, 1.847], [8.375, 13.004, 0.591], [14.229, 7.483, 11.625], [13.492, 6.052, 9.96], [7.97, 10.791, 3.132], [5.225, 3.865, 10.786], [3.237, 10.671, 3.415], [5.459, 13.483, 13.262], [1.939, 12.641, 9.347], [14.209, 14.085, 13.099], [13.24, 4.003, 11.122], [0.739, 7.055, 6.789], [5.165, 10.681, 0.306], [14.187, 12.464, 8.978], [12.232, 0.972, 5.579], [6.708, 10.184, 5.038], [4.478, 9.083, 13.131], [8.907, 6.053, 7.058], [12.242, 3.466, 3.344], [3.882, 12.401, 6.906], [6.452, 2.552, 1.315], [10.32, 2.414, 2.5], [3.955, 5.391, 12.733], [2.907, 5.954, 10.585], [7.87, 1.779, 13.021], [4.426, 9.645, 9.267], [10.696, 6.59, 12.662], [6.749, 12.676, 2.252], [8.657, 6.212, 2.305], [2.149, 11.904, 11.604], [3.234, 8.353, 3.539], [11.234, 0.694, 1.106], [9.297, 1.74, 7.439], [11.354, 9.542, 3.484], [5.558, 13.192, 5.432], [10.768, 14.008, 12.825], [7.501, 13.646, 6.712], [4.812, 0.912, 1.768], [0.631, 13.308, 5.388], [7.522, 1.955, 9.025], [7.579, 12.608, 10.336], [8.343, 5.01, 0.316], [4.126, 5.223, 3.73], [6.455, 6.645, 8.701], [7.051, 5.235, 10.507], [9.44, 11.065, 6.423], [8.063, 9.429, 13.182], [5.443, 7.655, 2.963], [13.825, 4.964, 0.267], [13.612, 10.651, 13.03], [14.432, 13.146, 3.163], [13.896, 11.147, 0.72], [2.093, 13.729, 12.989], [2.473, 3.298, 3.644], [4.107, 5.684, 6.014], [10.354, 13.262, 1.907], [6.399, 7.731, 13.122], [11.28, 8.012, 14.399], [0.146, 1.818, 1.48], [9.185, 8.971, 0.61], [13.767, 3.758, 7.302], [11.649, 13.373, 5.287], [14.086, 6.994, 4.711], [6.187, 2.45, 4.896], [10.432, 9.079, 5.595], [5.775, 1.05, 12.205], [11.272, 10.514, 12.525], [6.638, 8.937, 9.25], [3.07, 11.266, 1.133], [1.847, 7.98, 10.759]]}}, "structure_relaxed_by_dft": {"cubic_cell_side_angstrom": 14.531, "positions_angstrom": {"Sb": [[3.67, 1.422, 4.959], [6.161, 14.334, 8.822], [14.506, 2.154, 9.468], [5.418, 3.735, 7.322], [14.017, 9.336, 4.136], [2.828, 3.065, 1.231]], "Se": [[14.043, 10.134, 9.644], [2.719, 7.158, 14.181], [14.384, 1.733, 14.047], [10.454, 6.259, 8.61], [10.921, 12.63, 7.433], [1.528, 5.725, 1.197], [0.194, 0.562, 5.99], [10.948, 2.756, 8.804], [10.444, 5.249, 5.124], [9.771, 1.104, 11.616], [5.515, 12.101, 11.265], [10.672, 8.543, 9.101], [12.297, 0.799, 9.339], [1.51, 4.9, 7.09], [3.871, 9.947, 6.977], [12.496, 5.442, 2.046], [14.482, 8.848, 1.621], [8.618, 4.467, 3.903], [5.108, 4.355, 0.971], [10.944, 12.088, 10.985], [3.34, 2.163, 7.539], [12.616, 9.328, 7.96], [10.392, 4.527, 13.607], [7.015, 8.041, 4.379], [1.294, 13.873, 2.118], [8.566, 12.805, 0.35], [14.177, 7.32, 11.508], [13.316, 5.768, 10.024], [8.135, 11.689, 3.688], [5.388, 3.997, 10.802], [3.306, 10.696, 3.251], [5.43, 13.53, 13.185], [2.002, 12.555, 9.548], [14.271, 14.128, 13.261], [13.294, 3.738, 11.223], [0.463, 6.983, 7.002], [5.119, 10.7, 0.083], [14.256, 12.469, 9.035], [12.286, 1.127, 5.67], [6.687, 10.28, 4.909], [4.478, 9.1, 12.923], [8.939, 6.191, 6.812], [12.304, 3.409, 3.214], [3.726, 12.299, 6.797], [6.302, 2.327, 1.386], [10.414, 2.347, 2.271], [3.958, 5.549, 12.724], [3.015, 5.922, 10.485], [7.958, 1.671, 13.01], [4.475, 9.668, 9.237], [10.687, 6.688, 12.743], [6.872, 12.835, 2.011], [8.517, 6.051, 2.079], [2.138, 11.862, 11.824], [3.373, 8.342, 3.46], [11.372, 0.613, 0.935], [9.291, 1.988, 7.408], [11.466, 9.681, 3.562], [5.328, 13.261, 5.371], [10.795, 13.804, 12.662], [7.321, 13.639, 6.576], [4.448, 0.93, 1.935], [0.137, 12.842, 5.546], [7.508, 2.036, 8.999], [7.544, 12.669, 10.26], [8.284, 4.792, 0.121], [4.008, 5.309, 3.957], [6.672, 6.76, 8.673], [7.261, 5.321, 10.459], [9.446, 11.074, 6.517], [7.987, 9.441, 13.145], [5.487, 7.792, 2.582], [13.951, 5.07, 0.25], [13.553, 10.466, 12.925], [14.076, 12.739, 3.229], [13.938, 10.987, 0.609], [2.17, 13.779, 13.1], [2.279, 3.615, 3.904], [4.192, 5.936, 6.193], [10.488, 13.11, 1.686], [6.348, 7.664, 12.956], [11.102, 8.051, 0.05], [0.305, 1.44, 1.996], [8.941, 8.965, 0.67], [13.99, 3.582, 7.363], [11.298, 13.69, 5.258], [14.004, 6.816, 4.808], [5.972, 2.537, 5.051], [10.505, 9.118, 5.622], [5.828, 1.091, 12.158], [11.159, 10.349, 12.521], [6.73, 9.058, 9.216], [2.979, 11.114, 0.973], [1.767, 7.856, 10.513]]}}, "run_times": ["melt and quench on a learned NEP in LAMMPS, and an anneal on PET-MAD-S 1.6, 6 runs (100 atoms): 700 to 732 s each on 4 vCPUs (Intel Xeon).", "r²SCAN+rVV10 relaxation in VASP, 6 runs (100 atoms): 692 to 1,727 s each on 16 vCPUs (AMD EPYC, Intel Xeon).", "r²SCAN response to a field in VASP, 4 runs (100 atoms): 1,828 to 3,746 s each on 16 vCPUs (AMD EPYC, Intel Xeon).", "r²SCAN+rVV10 force constants in VASP, 3 runs (100 atoms): 477 to 1,543 s each on 16 vCPUs (AMD EPYC, Intel Xeon).", "r²SCAN+rVV10 elastic constants in VASP, 6 runs (100 atoms): 804 to 1,468 s each on 16 vCPUs (AMD EPYC, Intel Xeon).", "HSE06 levels in VASP, 4 runs (100 atoms): 191 to 447 s each on 16 vCPUs (AMD EPYC, Intel Xeon).", "r²SCAN optical spectrum in VASP, 4 runs (100 atoms): 431 to 1,025 s each on 16 vCPUs (AMD EPYC, Intel Xeon).", "r²SCAN+rVV10 force constants in VASP, with no result: 467 s on 16 vCPUs (AMD EPYC)."]}